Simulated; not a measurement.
{"formula": "ZnCr2TiO6", "space_group": "R3", "property": "Bader charges", "method": {"name": "r²SCAN+U (U = 1 eV on Cr and 1.4 eV on Ti), with Bader's analysis of the density", "program": "our DFT code", "known_error": "In our tests on over 100 crystals, our DFT code's and VASP's mean charges of an element differed by 0.01 e in the median, and by about 0.3 e at most, in perchlorates, where our DFT code's match a calculation with all the electrons."}, "notes": ["A Bader charge is not an oxidation state: in a salt it's usually smaller, and in an alloy it also counts how the atoms share the space.", "Our own script averages the atoms' charges, and gives any maximum of the density on a bond between two like atoms of a non-metal or metalloid to those atoms.", "The remaining notes are on the crystal's structure and ground state.", "In our tests on oxides, the gap in r²SCAN with a U missed measured ones by 0.5 eV on average, and was about as often too wide as too narrow.", "r²SCAN+U can choose the wrong magnetic order, or give one to a crystal that really has none."], "values": {"mean_charges_e": {"Zn": 1.38, "Cr": 1.88, "Ti": 2.35, "O": -1.25}, "mean_basin_volumes_Å3": {"Zn": 9.0, "Cr": 7.7, "Ti": 7.0, "O": 11.5}}, "structure": {"cell": {"a": 5.045, "c": 13.645}, "sites": [["Zn", "3a", 0, 0, 0], ["Cr", "3a", 0, 0, 0.2161], ["Cr", "3a", 0, 0, 0.7173], ["Ti", "3a", 0, 0, 0.5135], ["O", "9b", -0.0013, 0.3151, 0.1249], ["O", "9b", 0.0484, 0.6854, 0.2863]], "relaxed_in": "r²SCAN+U (U = 1 eV on Cr and 1.4 eV on Ti)", "starting_structure": "a calculated one from the Alexandria database"}, "ground_state": {"method": "r²SCAN+U", "program": "our DFT code", "energy_above_hull_meV_per_atom": 70, "magnetic_order": "ferromagnetic"}, "run_times": {"this_property": ["Our DFT code, r²SCAN+U single point with Bader charges (10 atoms, 8×8×8 k-mesh, spin-polarised): 20 s on 16 vCPUs (AMD EPYC)."]}}